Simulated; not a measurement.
{"step": "SiBrI2* → SiI2* + Br*", "face": "TiSi(210)", "about": "Part of a network of reactions for the thermal atomic layer deposition of TiSi on itself. The slab was cut from the crystal at rev-vdW-DF2's lattice (a = 6.520, b = 3.632, c = 4.994 Å), and is 8.2 Å thick, with its lowest 56% of atoms held and Si outermost. In rev-vdW-DF2 it had the lowest surface energy of 38 endings of 9 low-index faces that aren't polar, each in its smallest cell, at chemical potentials midway between those of the film's equilibria with its two neighbouring solids. In rev-vdW-DF2's tests of this slab with Cl, CO and an adatom, a finer k-mesh than the energies' moved an energy of adsorption by up to 0.005 eV (0.3%), a wider cell (where the site was the same) by 0.006 eV (0.4%), and more held layers by 0.03 eV (1.6%), where the percentages are of those energies' mean size.", "method": "Plane-wave PAW DFT in our DFT code. rev-vdW-DF2 made the structures and vibrations, from starts that learned potentials proposed, and r²SCAN+rVV10, optB88-vdW and RPBE are single points on those structures. optB88-vdW is close kin to rev-vdW-DF2, so their agreement shows little, and RPBE has no dispersion, so it binds large fragments too weakly. A star marks what is adsorbed. Each fragment is alone in its cell on a clean face, where a film that grows is crowded and rough. Energies are electronic, with no zero-point energy unless they say so. The slab is Ti32Si32, with its lowest 36 atoms held, in a cell of 0.97 nm² by 25 Å, with a dipole correction. Its k-mesh is 2×2 shifted for structures and 3×3 shifted for energies, which are extrapolated from a Gaussian smearing of 0.2 eV. Each energy had a search for lower electronic states. rev-vdW-DF2's also tested for a magnet, and the other methods have spin only where it found one. Wavenumbers are with the slab held still, so by the reduced mass the stretch of a bond to one of its atoms is too low, by up to about half where that atom is much the lighter. Reactants and products are each at their lowest found, and apart, from runs that aren't among those timed here. Atoms count as bonded within 1.22 times the sum of their covalent radii plus 0.1 Å, and hollows of different stacking aren't told apart.", "search": "The learned potential PET-MAD began 18 scans and 40 guesses with the bonds half made, and refined the lowest, which it also tried at 24 other places. Another learned potential climbed from 32 copies of the lowest tops. DFT tried 4 of the lowest paths, and a lower one may exist. Moves between sites and conformers are taken to be faster than the step. One calculator jumped between all these structures, which is the likely cause of any warning on its trajectory's energy.", "known_errors": ["Against 15 barriers of small molecules on Ru, Rh, Ir and NiAl, derived from measurements (three are those of functionals that match molecular beams, one of them RPBE), the mean absolute error was 0.41 eV (46% of the mean size) in rev-vdW-DF2, 0.50 (55%) in r²SCAN+rVV10, 0.35 (39%) in optB88-vdW and 0.16 (18%) in RPBE. On average rev-vdW-DF2 put the 7 from the gas 0.56 eV (77%) too low, the 5 splittings on the surface 0.29 eV (31%) too low and the 3 recombinations 0.28 eV (22%) too high. In rev-vdW-DF2, 29 differences between them of over 0.2 eV (0.87 on average) were 58% off, and 86% had the right sign. So rev-vdW-DF2 missed our pass mark (0.2 eV and 25%, with differences under 50% off and 85% right in sign). RPBE met it. Trends between faces are barely tested. No measured case had a halogen, a precursor or a large ligand, or was on Mo or a silicide.", "A random 162 steps were searched again on PET-MAD alone, about three times as hard and from another seed. In rev-vdW-DF2 its top was over 0.1 eV lower (about 14% of a typical barrier) in 24, and that much higher in 11. Only 10 of the lower ones were converged saddles that lead to the products, and those were at most 0.5 eV lower.", "As a test of the program alone, VASP made r²SCAN+rVV10 single points on the same structures for 1099 steps of smaller fragments without spin. Its barriers differed from our DFT code's by a mean 0.004 eV (0.6% of their mean size), and by at most 0.03."], "outcome": "In DFT a rough band between a minimum of the reactants and one of the products showed no saddle above both, so the top is the highest minimum on it.", "top_above_the_reactants_eV": {"rev-vdW-DF2": 0.04, "r²SCAN+rVV10": 0.03, "optB88-vdW": 0.03, "RPBE": 0.04, "range": "0.01 eV, of values near zero (0.01 eV without RPBE)"}, "reaction_energy_eV": {"rev-vdW-DF2": -0.27, "r²SCAN+rVV10": -0.22, "optB88-vdW": -0.22, "RPBE": -0.09, "range": "0.18 eV, 90% of their mean size (0.05 eV without RPBE)", "signs": "agree"}, "rates": {"about": "By transition-state theory, at kT/h over the highest in free energy of the top and the two sides, with no tunnelling, diffusion or count of equivalent paths. Where two fragments meet, a constant is per site, and is to be multiplied by both coverages. The adsorbate's atoms vibrate harmonically on a rigid slab, with imaginary modes and those under 50 cm⁻¹ raised to that, which understates the entropy of what is loosely bound.", "°C": [200, 300, 400], "forward": {"rev-vdW-DF2_zero_point_change_to_the_top_eV": 0.0, "rev-vdW-DF2_prefactor_over_the_top_at_300_°C_per_s": "1.0e+13", "log10_rate_constant_per_s": {"rev-vdW-DF2": [12.5, 12.7, 12.8], "r²SCAN+rVV10": [12.6, 12.7, 12.8], "optB88-vdW": [12.6, 12.7, 12.8], "RPBE": [12.5, 12.6, 12.7], "range": [0.1, 0.1, 0.1], "range_without_RPBE": [0.1, 0.0, 0.0]}}, "backward": {"rev-vdW-DF2_zero_point_change_to_the_top_eV": 0.01, "rev-vdW-DF2_prefactor_over_the_top_at_300_°C_per_s": "5.1e+12", "log10_rate_constant_per_s": {"rev-vdW-DF2": [9.3, 9.9, 10.4], "r²SCAN+rVV10": [9.9, 10.4, 10.8], "optB88-vdW": [9.8, 10.4, 10.8], "RPBE": [11.1, 11.5, 11.7], "range": [1.8, 1.6, 1.3], "range_without_RPBE": [0.6, 0.5, 0.4]}}}, "in_rev-vdW-DF2": {"apart": {"SiBrI2*": "Si to 1 Ti; I to 1 Ti (×2)", "Br*": "Br to 1 Ti", "SiI2*": "I to 1 Ti; Si to 1 Si and 2 Ti; I to 2 Ti"}, "along_the_path": {"before": {"eV_against_the_top_on_the_structures_mesh": 0.0, "parting_Br1–Si2_Å": 2.47, "bonded": "Br to 1 Ti; Si to 1 Ti; I to 1 Ti"}, "top": {"eV_against_the_top_on_the_structures_mesh": 0.0, "parting_Br1–Si2_Å": 2.47, "bonded": "Br to 1 Ti; Si to 1 Ti; I to 1 Ti"}, "after": {"eV_against_the_top_on_the_structures_mesh": -0.3, "parting_Br1–Si2_Å": 3.84, "bonded": "Br to 1 Ti; Si to 1 Si and 1 Ti; I to 1 Ti (×2)"}}, "at_the_top": {"bonds_to_the_slab_Å": {"Br1–Ti(s)": [2.67], "Si2–Ti(s)": [2.48], "I3–Ti(s)": [2.89]}, "own_bonds_Å": {"Br1–Si2": 2.47, "Si2–I3": 2.72, "Si2–I4": 2.54}, "bader_charge_e": -0.72, "bader_charges_e": {"Br1": -0.57, "Si2": 0.68, "I3": -0.41, "I4": -0.42}, "work_function_eV": {"clean": 4.59, "with_it": 4.99}, "d_band_centre_of_the_bonded_atoms_when_clean_eV": 1.03, "largest_move_of_a_slab_atom_Å": 0.2, "wavenumbers_cm-1": "15 28 40 51 74 79 91 102 119 197 255 333", "structure_Å": "Br1 0.00 0.00 2.37; Si2 2.20 -0.83 1.60; I3 1.80 -3.33 2.57; I4 3.84 0.15 3.29; Ti(s) -0.27 0.56 -0.22; Ti(s) 2.58 -0.69 -0.85; Ti(s) 1.98 -3.84 -0.27"}}, "run_times": ["a search for a fragment's poses with the learned potential PET-MAD (68 atoms): 460 s on 16 vCPUs (Intel Xeon).", "a search for a step's saddles with the learned potential PET-MAD (68 atoms): 902 s on 16 vCPUs (AMD EPYC).", "rev-vdW-DF2 search for a saddle and its ends in our DFT code, with the learned potential PET-MAD choosing the steps, 2 runs (68 atoms): 237 to 1,490 s each on 16 vCPUs (AMD EPYC).", "rev-vdW-DF2 relaxation of a slab in our DFT code (64 atoms): 52 s on 16 vCPUs (Intel Xeon).", "rev-vdW-DF2 single point on a slab in our DFT code, with a search for lower electronic states, 3 runs (64 to 68 atoms): 60 to 500 s each on 16 vCPUs (AMD EPYC, Intel Xeon).", "r²SCAN+rVV10 single point on a slab in our DFT code, with a search for lower electronic states, 2 runs (64 to 68 atoms): 92 to 346 s each on 16 vCPUs (AMD EPYC, Intel Xeon).", "optB88-vdW single point on a slab in our DFT code, with a search for lower electronic states, 2 runs (64 to 68 atoms): 36 to 72 s each on 16 vCPUs (AMD EPYC, Intel Xeon).", "RPBE single point on a slab in our DFT code, with a search for lower electronic states, 2 runs (64 to 68 atoms): 27 to 32 s each on 16 vCPUs (AMD EPYC, Intel Xeon).", "searches for saddles and their ends with a learned potential, and not DFT (68 atoms): 18 s on one shared H100.", "rev-vdW-DF2 force constants of an adsorbate by finite differences in our DFT code (68 atoms): 266 s on 16 vCPUs (AMD EPYC)."]}